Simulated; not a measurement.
{"formula": "K4ZnPu3O12", "space_group": "Im-3m", "property": "effective masses", "method": {"name": "r²SCAN without spin–orbit coupling or phonons, as the bare bands' conductivity masses, averaged over each edge's carriers at 300 K", "program": "The DFT code and BoltzTraP2 26.3.1", "known_error": "We have no test on magnets or on bands as narrow as its electrons', whose masses depend strongly on the functional, and whose real carriers often hop as small polarons."}, "notes": ["The distance to the next band is the least at one k-point, among the states within 0.1 eV of the edge.", "A density-of-states mass is that of one band with both spins which would hold as many carriers.", "The moments are held in their order, which a real crystal may have lost at 300 K. Another order, even of nearly the same energy, can halve or double a heavy mass.", "The calculated cell is nearly 4 copies of a smaller one. That folds the bands, so the next band can be the same one, brought from another wavevector.", "In reality an actinide's 5f bands are much changed by spin–orbit coupling and by correlation, which are left out, so the figures for any edge that is made of them are only a rough guide.", "The remaining notes are on the crystal's structure and ground state.", "A partly filled 5f shell has several states in r²SCAN, and a calculation can end in one that is up to 0.1 eV per atom above the lowest, with another gap and another ranking of the magnetic orders.", "r²SCAN puts the filled 5f levels of plutonium too high and the empty ones too low, so the real gap may be much wider than r²SCAN's, as it was by 1.5 to 2 eV in our tests of three dioxides.", "The ground state's two gaps alone don't show whether spin–orbit coupling has inverted the bands.", "With spin–orbit coupling a gap in r²SCAN is usually too narrow, unless the bands are inverted, so it needn't be nearer the real one than the gap without.", "r²SCAN can choose the wrong magnetic order, or give one to a crystal that really has none."], "caution": "Some of these results are doubtful; see the notes after them.", "values": {"electron_mass_mₑ": 4.0, "electron_density_of_states_mass_mₑ": 8.3, "effective_density_of_conduction_states_at_300_K_per_cm3": 6e+20, "distance_to_the_next_conduction_band_of_its_spin_eV": 0.0, "distance_to_the_conduction_bottom_of_the_other_spin_eV": 1.07, "hole_mass_mₑ": 1.3, "hole_density_of_states_mass_mₑ": 1.1, "effective_density_of_valence_states_at_300_K_per_cm3": 3.1e+19, "distance_to_the_next_valence_band_of_its_spin_eV": 0.28, "distance_to_the_valence_top_of_the_other_spin_eV": 1.19}, "structure": {"cell": {"a": 8.36}, "sites": [["K", "8c", 0.25, 0.25, 0.25], ["Zn", "2a", 0, 0, 0], ["Pu", "6b", 0, 0.5, 0.5], ["O", "12d", 0.25, 0, 0.5], ["O", "12e", 0.2659, 0, 0]], "relaxed_in": "r²SCAN", "starting_structure": "a calculated one from the Alexandria database"}, "ground_state": {"method": "r²SCAN", "program": "dft", "energy_above_hull_meV_per_atom": 59, "magnetic_order": "ferromagnetic"}, "notes_on_the_results": {"notes": ["Spin–orbit coupling, which is left out, takes much of r²SCAN's gap, so the real masses may be far from these, and even several times lighter.", "Three bands of one spin meet at the conduction bottom, to within 5 meV.", "The gap of these bands, 0.37 eV, is well under HSE06's, 2.09, so their edges may be other states than the real ones, or have other shapes.", "The remaining notes are on the crystal's structure and ground state.", "The ground state's moments on plutonium are the spins alone, without the orbital moments that spin–orbit coupling brings. The real moments on plutonium, and their order, may be quite different, or they may vanish."]}, "run_times": {"this_property": ["r²SCAN single point with band energies, 5 runs (20 atoms, 256 k-points, spin-polarised): from 21 s (bands at 16 k-points) to 2.0 min (bands at 320 k-points) on 16 vCPUs (Intel Xeon), summing to 7.0 min.", "BoltzTraP2, band interpolation and Boltzmann transport (20 atoms, 10 bands, 284 irreducible k-points): 6 s on 4 vCPUs (AMD EPYC).", "Together these used 1.9 vCPU-hours."]}}